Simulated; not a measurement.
{"formula": "SnBiSb2", "space_group": "P4/mmm", "property": "electric field gradients and quadrupole couplings", "method": {"name": "r²SCAN+rVV10", "program": "dft", "known_error": "In our tests on 74 crystals, 83 quadrupole couplings of various elements lay typically 10% from the measured ones, and within 25% four times in five, though small ones can be far off."}, "notes": ["The gradients are for atoms at rest. Vzz is the tensor's principal value of largest size. A coupling is the size of eQVzz/h, for the isotope's tabulated quadrupole moment Q (Stone, IAEA, INDC(NDS)-0833, 2021, and for Bi arXiv:2503.19488). A site's number counts its element's sites in the structure's order. The gradients are calculated with harder PAW data than usual, which can change the gradients at elements other than Bi by about a tenth.", "Spin–orbit coupling is left out, which can move the gradients at and beside Sn, Bi and Sb. In our tests it moved some heavy elements' by next to nothing, and Bi's in Bi₂Se₃ by over half."], "caution": "Some of these results are doubtful; see the notes after them.", "values": {"sites": {"Sn": {"Vzz_1e21_V_per_m2": null}, "Bi": {"Vzz_1e21_V_per_m2": 0.58, "asymmetry": 0.0, "Vzz_axis": "along c (towards a neighbouring Sb)", "isotope": "209Bi", "quadrupole_coupling_size_MHz": 5.89, "highest_NQR_line_MHz": 0.981}, "Sb1": {"Vzz_1e21_V_per_m2": -4.26, "asymmetry": 0.0, "isotope": "121Sb", "quadrupole_coupling_size_MHz": 56.0, "highest_NQR_line_MHz": 16.8}, "Sb2": {"Vzz_1e21_V_per_m2": 3.99, "asymmetry": 0.0, "isotope": "121Sb", "quadrupole_coupling_size_MHz": 52.3, "highest_NQR_line_MHz": 15.7}}}, "structure": {"cell": {"a": 4.396, "c": 6.226}, "sites": [["Sn", "1a", 0, 0, 0], ["Bi", "1d", 0.5, 0.5, 0.5], ["Sb", "1b", 0, 0, 0.5], ["Sb", "1c", 0.5, 0.5, 0]], "relaxed_in": "r²SCAN+rVV10", "starting_structure": "a calculated one from the Alexandria database"}, "ground_state": {"method": "r²SCAN+rVV10", "program": "dft", "energy_above_hull_meV_per_atom": 42, "magnetic_order": "none"}, "notes_on_the_results": {"notes": ["In 10²¹ V/m², Vzz comes out as +0.25 (asymmetry 0.00) at Sn. That isn't given as a value, since it changes much with the k-points.", "By Löwdin's projections, Bi's p orbital along the axis of Vzz holds 0.98 electrons, and the two across it 0.98 each on average. These counts move charge from anions to cations, so they compare only between sites with like neighbours, and to about 0.03 electron. In our tests an imbalance of under 0.2 electron followed the gradient poorly.", "At Sb1 and Sb2, a coarser mesh of k-points may change the gradient by up to a quarter, or by 0.04 × 10²¹ V/m² where it is small."]}, "run_times": {"this_property": ["r²SCAN+rVV10 single point with electric field gradients, 2 runs (4 atoms, 800 eV cutoff): 18 s (3,042 k-points) and 27 s (8,112 k-points) on 16 vCPUs.", "r²SCAN+rVV10 single point (4 atoms, 1,694 k-points): 32 s on 4 vCPUs (Intel Xeon).", "Together these used 14 vCPU-minutes."]}}